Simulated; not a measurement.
{"material": "amorphous SiO₂/largely crystalline HfO₂ with an oxide layer of 75% Rb and 25% Ge", "family": "dipole layers between amorphous silica and largely crystalline hafnia", "design": {"dopant": "Rb", "codopant": "Ge", "share": 25}, "added_cations_1e14_per_cm2": {"Ge": 1.81, "Rb": 5.44}, "method": "Learned potentials made this structure. NEP89 quenched the two films, and PET-MAD relaxed them, and then, with every mass set to 25 u, melted the middle of the stack at 5000 K, held it at 3200 K for 4.5 ps, cooled it to 1400 K in 9 ps and then to 100 K, and relaxed it. r²SCAN at 500 eV (PAW, Γ point, dipole correction) then relaxed it for up to 12 steps, towards 0.12 eV/Å. Atoms tagged 0 stayed where the potentials put them, and those tagged 2 moved as one body. The undoped stacks' and crystalline oxides' values were calculated beforehand in the DFT code, with the same PAW files. A threshold shift is the vacuum step of a blank, which is the same stack with a layer of HfO₂, less this stack's.", "check_against_measurements": "This method missed its check: for six elements, differences between mean shifts were 0.32 V off, where 0.25 was allowed and predicting no change gives 0.44. That supports a large change's direction, and not its size. The other quantities are unchecked. No measured shift was compared for Ge. No measured shift was compared for Rb.", "limits": "There is no silicon channel, gate metal or fixed charge, and the layer was put at the interface by hand. The potentials have no explicit long-range electrostatics. PET-MAD's energies favour large dipoles more than r²SCAN's do, so it probably exaggerates differences between layers. The slab's free faces can set its gap. The melt's height is fixed by an assumed volume for each oxide, which the added thickness mostly repeats.", "note": "This is one small glass. Its step scatters from glass to glass by 0.6 to 1.2 V, depending on the layer, so only the mean of many is a prediction. A state's shares are as the DFT code divides it among the atoms, and another division would give other shares.", "zero_of_the_shifts": "The blank only adds HfO₂ to HfO₂, which should shift nothing, yet its vacuum step lies 0.26 ± 0.05 V from that of the stack with no layer, for an unknown cause. So the zero of these shifts is unsure by about that much, and those from the blank were mostly more negative than the measured ones.", "threshold_shift_of_all_cells_V": {"mean": -1.638, "standard_error": 0.102, "cells": 123, "mean_from_the_stack_with_no_layer": -1.373}, "r2SCAN": {"vacuum_step_hafnia_less_silica_eV": 1.883, "slab_gap_eV": 2.484, "highest_filled_state_shares": {"O": 0.95, "Si": 0.0, "Hf": 0.04, "Rb": 0.0, "Ge": 0.0}, "lowest_empty_state_shares": {"O": 0.72, "Si": 0.25, "Hf": 0.0, "Rb": 0.02, "Ge": 0.0}, "threshold_shift_V": -3.272, "largest_force_left_eV_per_angstrom": 0.088, "dopants": {"Ge": {"effective_coordination_number": 3.96, "oxygen_bond_angstrom": 1.765, "share_of_its_oxygens_on_Si": 0.12, "share_of_its_oxygens_on_Hf": 0.75}, "Rb": {"effective_coordination_number": 4.92, "oxygen_bond_angstrom": 2.872, "share_of_its_oxygens_on_Si": 0.44, "share_of_its_oxygens_on_Hf": 0.52}}, "Si_O_Si_bridges": 47, "oxygens_on_one_Si": 2, "O_O_bonds": 0}, "structure_from_the_learned_potentials": {"cell_angstrom": [10.5, 10.5, 29.0], "elements": "O O O Si O O Si Si O O O O O O Si O O Si Si O O O Si O O Si Si Si Si O O O Si Si O O O O O O O O O Si O Si O O O O O O Si Si Si O Si O Si O Si O O Si O Si Si O O O O O O O Hf O O O Hf O O O Hf O O O O Hf Hf Hf O Hf Hf Hf O Hf Hf O Hf O Hf Hf O O O Hf Hf O O O O O Hf O O O Hf O O O Hf Hf O Hf O Hf Hf O O O O O O O O O Hf O O O O O O O Rb O Rb O O Rb Rb O O O Rb O Ge Ge Rb", "tags": "001010111011001110000110000011110101011110001100110011000111111100001100212122211211121222112121112111212212211112122212222121111112221122221212111111111111111", "positions_angstrom": [[1.993, 1.491, 8.683], [4.124, 2.274, 7.286], [1.689, 9.483, 11.998], [9.264, 4.665, 5.762], [8.607, 8.998, 9.895], [5.684, 2.677, 5.255], [4.722, 10.095, 9.333], [3.826, 4.147, 10.914], [8.11, 1.03, 9.999], [8.797, 4.752, 7.317], [7.319, 8.487, 12.103], [1.008, 5.741, 9.509], [2.145, 7.383, 7.747], [10.11, 0.345, 8.439], [6.441, 5.486, 10.281], [9.893, 8.412, 12.483], [3.529, 3.619, 9.445], [0.971, 0.713, 7.676], [4.201, 2.12, 5.681], [4.209, 0.537, 5.319], [8.827, 8.846, 5.772], [4.354, 2.935, 11.844], [8.674, 10.37, 9.01], [0.707, 1.694, 6.393], [6.186, 9.282, 5.751], [2.077, 8.446, 6.514], [9.853, 7.606, 6.082], [4.667, 9.713, 6.139], [4.847, 1.429, 11.494], [3.971, 8.265, 12.648], [7.567, 5.002, 11.363], [6.587, 4.608, 8.929], [0.854, 7.152, 8.711], [8.836, 4.025, 11.112], [7.365, 2.613, 7.386], [4.952, 5.312, 10.901], [4.688, 10.034, 7.728], [3.516, 9.36, 10.129], [1.23, 6.8, 11.97], [0.656, 8.248, 9.92], [3.825, 0.429, 12.243], [10.065, 7.369, 7.708], [2.804, 2.816, 5.108], [7.881, 3.848, 8.304], [4.764, 1.145, 9.89], [7.921, 1.295, 11.586], [1.689, 9.894, 7.119], [1.978, 3.761, 7.385], [10.249, 4.667, 11.548], [6.768, 7.011, 9.948], [3.549, 8.567, 5.838], [7.71, 10.076, 7.775], [3.354, 9.384, 11.792], [1.096, 5.447, 11.104], [2.926, 2.761, 8.254], [8.186, 3.61, 5.089], [1.425, 3.113, 5.999], [6.071, 9.473, 9.954], [8.541, 9.192, 12.945], [8.761, 0.214, 12.42], [7.182, 8.462, 10.482], [8.631, 2.691, 11.983], [6.371, 1.292, 12.013], [0.706, 8.284, 11.545], [9.304, 6.249, 5.346], [7.235, 2.443, 5.764], [7.643, 9.903, 6.164], [7.726, 0.898, 5.473], [8.879, 3.579, 9.556], [2.4, 4.592, 11.526], [0.268, 4.088, 5.429], [0.856, 7.983, 5.53], [8.358, 4.81, 23.858], [9.486, 8.145, 20.156], [1.814, 3.057, 23.482], [4.139, 6.569, 18.225], [8.356, 1.311, 23.854], [0.343, 10.058, 22.097], [9.729, 8.308, 22.384], [4.146, 3.297, 18.107], [0.877, 4.258, 16.735], [0.341, 3.06, 22.095], [5.45, 8.192, 18.424], [6.84, 8.933, 16.916], [9.105, 6.029, 18.031], [3.066, 10.065, 21.899], [4.272, 8.288, 20.214], [1.815, 10.058, 23.485], [1.815, 6.557, 23.478], [7.066, 6.558, 23.486], [6.879, 4.801, 20.129], [3.144, 3.0, 19.785], [4.481, 8.31, 22.381], [2.98, 10.087, 19.607], [3.109, 8.31, 23.85], [8.02, 10.187, 19.877], [7.716, 5.081, 16.588], [6.936, 8.446, 19.782], [7.062, 3.057, 23.483], [1.236, 6.666, 18.268], [0.225, 4.854, 18.534], [5.44, 4.811, 18.493], [0.666, 1.309, 23.91], [7.028, 1.332, 19.566], [3.109, 4.807, 23.849], [9.729, 1.308, 22.383], [0.064, 1.172, 18.406], [5.918, 8.312, 23.911], [5.591, 3.057, 22.093], [4.145, 1.253, 20.291], [9.511, 1.255, 20.298], [1.803, 4.655, 19.755], [8.078, 3.082, 19.754], [3.068, 6.56, 21.895], [8.908, 3.856, 15.54], [5.594, 6.56, 22.096], [4.476, 1.307, 22.383], [0.668, 4.811, 23.908], [0.121, 1.521, 16.41], [8.317, 10.058, 21.9], [7.064, 10.058, 23.483], [9.727, 4.809, 22.383], [8.359, 8.308, 23.856], [8.027, 6.474, 19.78], [0.668, 8.306, 23.909], [2.784, 6.599, 19.748], [0.2, 8.399, 18.526], [9.694, 3.042, 18.469], [9.258, 10.099, 18.337], [1.774, 8.396, 19.979], [6.695, 6.472, 18.171], [8.316, 6.558, 21.9], [0.343, 6.558, 22.089], [5.917, 4.808, 23.908], [4.25, 4.853, 20.259], [7.142, 3.639, 18.001], [4.48, 4.808, 22.379], [5.915, 1.308, 23.909], [3.062, 3.054, 21.896], [3.108, 1.31, 23.859], [4.216, 9.756, 18.065], [8.313, 3.062, 21.899], [9.947, 8.346, 16.544], [5.595, 10.059, 22.09], [1.776, 10.017, 15.415], [1.372, 9.995, 18.128], [1.053, 1.8, 11.993], [5.786, 4.928, 16.273], [8.254, 9.259, 14.495], [0.21, 6.222, 14.739], [5.63, 6.893, 14.075], [9.466, 4.889, 20.28], [1.779, 1.586, 19.367], [0.945, 3.138, 14.206], [5.949, 1.292, 16.992], [8.008, 6.731, 15.42], [0.024, 3.112, 15.649], [8.258, 8.346, 16.067], [3.343, 3.998, 15.511]]}, "structure_after_r2SCAN": {"cell_angstrom": [10.5, 10.5, 29.0], "elements": "O O O Si O O Si Si O O O O O O Si O O Si Si O O O Si O O Si Si Si Si O O O Si Si O O O O O O O O O Si O Si O O O O O O Si Si Si O Si O Si O Si O O Si O Si Si O O O O O O O Hf O O O Hf O O O Hf O O O O Hf Hf Hf O Hf Hf Hf O Hf Hf O Hf O Hf Hf O O O Hf Hf O O O O O Hf O O O Hf O O O Hf Hf O Hf O Hf Hf O O O O O O O O O Hf O O O O O O O Rb O Rb O O Rb Rb O O O Rb O Ge Ge Rb", "tags": "001010111011001110000110000011110101011110001100110011000111111100001100212122211211121222112121112111212212211112122212222121111112221122221212111111111111111", "positions_angstrom": [[1.993, 1.491, 8.683], [4.124, 2.274, 7.286], [1.859, 9.308, 12.05], [9.264, 4.665, 5.762], [8.63, 8.905, 9.837], [5.684, 2.677, 5.255], [4.771, 10.054, 9.336], [3.838, 4.061, 10.93], [8.156, 0.933, 10.066], [8.797, 4.752, 7.317], [7.382, 8.428, 12.098], [0.982, 5.717, 9.468], [2.145, 7.383, 7.747], [10.11, 0.345, 8.439], [6.444, 5.428, 10.315], [9.964, 8.367, 12.379], [3.58, 3.579, 9.432], [0.971, 0.713, 7.676], [4.201, 2.12, 5.681], [4.209, 0.537, 5.319], [8.827, 8.846, 5.772], [4.33, 2.828, 11.844], [8.685, 10.316, 9.026], [0.707, 1.694, 6.393], [6.186, 9.282, 5.751], [2.077, 8.446, 6.514], [9.853, 7.606, 6.082], [4.667, 9.713, 6.139], [4.898, 1.346, 11.512], [4.212, 8.064, 12.5], [7.568, 4.896, 11.363], [6.589, 4.597, 8.924], [0.854, 7.152, 8.711], [8.849, 3.94, 11.113], [7.365, 2.613, 7.386], [4.96, 5.221, 10.919], [4.688, 10.034, 7.728], [3.563, 9.304, 10.098], [1.297, 6.703, 11.928], [0.73, 8.242, 9.915], [3.969, 0.263, 12.251], [10.065, 7.369, 7.708], [2.804, 2.816, 5.108], [7.881, 3.848, 8.304], [4.82, 1.095, 9.898], [7.977, 1.213, 11.659], [1.689, 9.894, 7.119], [1.978, 3.761, 7.385], [10.255, 4.612, 11.504], [6.782, 6.946, 9.973], [3.549, 8.567, 5.838], [7.71, 10.076, 7.775], [3.506, 9.227, 11.774], [1.104, 5.372, 11.058], [2.926, 2.761, 8.254], [8.186, 3.61, 5.089], [1.425, 3.113, 5.999], [6.12, 9.414, 9.931], [8.623, 9.064, 12.97], [8.763, 0.129, 12.526], [7.216, 8.397, 10.494], [8.713, 2.607, 11.986], [6.418, 1.284, 12.04], [0.81, 8.202, 11.545], [9.304, 6.249, 5.346], [7.235, 2.443, 5.764], [7.643, 9.903, 6.164], [7.726, 0.898, 5.473], [8.869, 3.516, 9.541], [2.38, 4.479, 11.463], [0.268, 4.088, 5.429], [0.856, 7.983, 5.53], [8.721, 4.235, 23.721], [9.848, 7.566, 20.02], [2.177, 2.482, 23.345], [4.481, 6.003, 18.085], [8.719, 0.736, 23.717], [0.705, 9.484, 21.96], [10.092, 7.733, 22.246], [4.519, 2.716, 17.971], [1.239, 3.695, 16.597], [0.703, 2.485, 21.958], [5.785, 7.624, 18.351], [7.148, 8.388, 16.83], [9.463, 5.503, 17.876], [3.428, 9.49, 21.762], [4.617, 7.714, 20.082], [2.178, 9.483, 23.348], [2.178, 5.982, 23.341], [7.428, 5.983, 23.349], [7.23, 4.238, 19.985], [3.498, 2.425, 19.659], [4.844, 7.735, 22.244], [3.328, 9.537, 19.469], [3.472, 7.735, 23.714], [8.375, 9.629, 19.753], [8.02, 4.595, 16.442], [7.3, 7.884, 19.67], [7.424, 2.482, 23.346], [1.592, 6.099, 18.121], [0.57, 4.296, 18.405], [5.777, 4.251, 18.37], [1.029, 0.734, 23.774], [7.396, 0.778, 19.406], [3.472, 4.232, 23.712], [10.091, 0.733, 22.246], [0.4, 0.608, 18.28], [6.28, 7.737, 23.774], [5.954, 2.482, 21.956], [4.494, 0.678, 20.138], [9.872, 0.682, 20.146], [2.155, 4.084, 19.602], [8.431, 2.533, 19.611], [3.43, 5.985, 21.758], [9.254, 3.389, 15.383], [5.956, 5.985, 21.959], [4.839, 0.732, 22.246], [1.031, 4.236, 23.771], [0.398, 0.986, 16.27], [8.679, 9.484, 21.763], [7.427, 9.483, 23.346], [10.09, 4.234, 22.246], [8.722, 7.733, 23.719], [8.388, 5.918, 19.656], [1.031, 7.731, 23.772], [3.129, 6.021, 19.619], [0.565, 7.834, 18.411], [10.049, 2.485, 18.334], [9.609, 9.514, 18.204], [2.122, 7.831, 19.83], [7.04, 5.919, 18.039], [8.678, 5.983, 21.763], [0.706, 5.983, 21.952], [6.279, 4.233, 23.771], [4.603, 4.286, 20.11], [7.508, 3.124, 17.833], [4.843, 4.233, 22.242], [6.278, 0.733, 23.772], [3.425, 2.479, 21.759], [3.47, 0.735, 23.722], [4.561, 9.176, 17.923], [8.676, 2.487, 21.762], [10.296, 7.835, 16.369], [5.958, 9.484, 21.953], [1.942, 9.531, 15.281], [1.718, 9.441, 17.979], [1.086, 1.579, 11.821], [6.104, 4.432, 16.097], [8.439, 8.952, 14.519], [0.557, 5.702, 14.732], [5.664, 6.83, 14.494], [9.819, 4.332, 20.127], [2.134, 1.034, 19.202], [1.232, 2.61, 14.068], [6.322, 0.736, 16.893], [8.298, 6.283, 15.254], [0.332, 2.584, 15.534], [8.589, 7.854, 15.99], [3.707, 3.29, 15.433]]}, "run_times": ["melt and quench of 2 cells with the learned potential PET-MAD, 64 runs (159 atoms): 2,054 to 6,371 s each on 4 vCPUs (AMD EPYC, Intel Xeon).", "r²SCAN relaxation, 125 runs (159 atoms): 105 to 773 s each on 16 vCPUs (AMD EPYC, Intel Xeon).", "HSE06 single point, 4 runs (159 atoms): 440 to 1,208 s each on 16 vCPUs (AMD EPYC, Intel Xeon)."]}